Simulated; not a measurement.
{"material": "Nb5Ga4", "space_group": "P6_3/mcm (193)", "method": "Plane-wave PAW DFT in our DFT code, on a perfect, fully ordered crystal, which may really be disordered, or stable only at another pressure or temperature. The main method, r²SCAN, relaxed it at 0 K within its space group, and searched its primitive cell for a lower electronic or magnetic state. Its Fermi surface is in r²SCAN, PBEsol, LAK (the meta-GGA of Lebeda, Aschebrock and Kümmel), HSE06 and r²SCAN with spin–orbit coupling, all from that structure and any moments, with no further search. Spin–orbit coupling is left out unless it's named. The interpolated bands were cut into sheets at a row of energies, for a thermal mean at 295 K, and Chambers's formula was summed over the electrons' semiclassical orbits on them, without magnetic breakdown. Except in any section on phonons, the scattering isn't calculated. Every state is assumed to have either the same mean free path λ or the same relaxation time, whose size then cancels from the weak-field Hall coefficient. In r²SCAN, PBEsol, LAK, HSE06 and r²SCAN with spin–orbit coupling the sheets are the program's coarser ones, since the run with the usual ones failed. The Hall tensors for assumed scattering in r²SCAN, PBEsol, LAK, HSE06 and r²SCAN with spin–orbit coupling, at 295 K, and any bands' parts of them, come instead from further runs, in which our own code summed the weak-field limit of Chambers's formula over the sheets' triangles, with no orbits. Those sheets were cut at the usual accuracy.", "definitions": "The Hall tensor R is that of E = (R B) × J, and is negative for electrons. Its mean is a third of its trace. The Hall density is 1/|eR|, from that mean, and counts the carriers only for a single round pocket. ρλ is the resistivity times an equal path, and its mean is that of the mean conductivity. The Hall mobility is the size of the mean R over the mean resistivity, so in an anisotropic metal it mixes directions. It's left out where the anisotropy is extreme, or puts it above the mobility for every choice of axes. The ballistic conductance is per area of the named plane. x lies along a, y in the plane of a and b, and z at right angles to both.", "tests": "Our tests, as shares of a Hall tensor's largest component (or of 0.5e-10 m³/C, if that is more), for assumed scattering: in the main method, finer meshes and sheets moved about 4,000 metals' tensors at 0 K by a median 0.3%, about one in 100 by over 10%, and the worst by 56%. Our own sum over the triangles stands in for the orbits where the usual sheets failed, where ρλ differs over tenfold between directions, or where the tensors at 0 and 295 K lie very far apart. In PBEsol, VASP with BoltzTraP2 repeated 131 cells of up to 8 atoms within a median 2.5% for equal paths and 5% for equal times, though a tenth were over about 20% off, and the worst 73%. The finer settings moved the mean transverse magnetoresistance at 100 T nm by a median 0.3% of itself and up to 20%, where it's over 0.001%. HSE06's k-mesh is twice as coarse as the others', and neither it nor the phonons' meshes were tested.", "lab_check": "Our Hall coefficients missed their lab check, which was fixed beforehand for equal paths. In 15 nonmagnetic compounds at room temperature, two of them silicides and none an aluminide, the main method's differed from the measured ones by a median 59%, with one sign wrong, and 5 of 14 elements' signs were wrong too. For equal times the compounds' differed by 57%, with no sign wrong. With the phonons' own scattering they differed by 39%, with no sign wrong, in the 14 that gave a value. Most of the measurements are of films or were read off figures, and three doubtful ones were left out. Other studies of three of our worst misses, which we looked for only afterwards, differ from those used by up to tenfold and lie nearer to ours, so these figures may overstate our errors up to twofold.", "series": ["The Ga–Nb system: Hall coefficients"], "doubts": ["Some of these results are doubtful; see the notes after them."], "with_the_phonons'_scattering": "Its phonons weren't calculated, so its stability is unchecked too.", "Hall_coefficient_at_295_K_for_assumed_scattering_1e-10_m3_C": {"r²SCAN": {"equal_mean_free_paths": {"field along a": 5.37, "field along c": -7.67, "mean": 1.02}, "equal_relaxation_times": {"field along a": 3.65, "field along c": -10.7, "mean": -1.12}}, "PBEsol": {"equal_mean_free_paths": {"field along a": 3.34, "field along c": -2.97, "mean": 1.24}, "equal_relaxation_times": {"field along a": 0.809, "field along c": -9.4, "mean": -2.59}}, "LAK": {"equal_mean_free_paths": {"field along a": 6.83, "field along c": -12.3, "mean": 0.465}, "equal_relaxation_times": {"field along a": 5.32, "field along c": -12.9, "mean": -0.746}}, "HSE06": {"equal_mean_free_paths": {"field along a": 8.62, "field along c": -14.5, "mean": 0.901}, "equal_relaxation_times": {"field along a": 6.9, "field along c": -14.5, "mean": -0.241}}, "r²SCAN with spin–orbit coupling": {"equal_mean_free_paths": {"field along a": 5.9, "field along c": -6.47, "mean": 1.78}, "equal_relaxation_times": {"field along a": 3.43, "field along c": -9.04, "mean": -0.726}}}, "its_mean_for_equal_paths": {"sign": "All 5 methods with a value have it positive, though they share that assumption.", "range_across_methods_1e-10_m3_C": 1.31, "as_percent_of_their_mean_size": 120.0, "equal_times_give_the_opposite_sign_in": ["r²SCAN", "PBEsol", "LAK", "HSE06", "r²SCAN with spin–orbit coupling"]}, "by_band_in_r²SCAN_for_equal_paths": {"about": "The bands near the Fermi level, upwards in energy, but for those with next to no part. Two that a screw axis sticks together on a face of the zone count as one.", "bands": [{"percent_of_the_conductivity": 0.1, "part_of_the_mean_Hall_coefficient_1e-10_m3_C": 0.048}, {"percent_of_the_conductivity": 97.8, "part_of_the_mean_Hall_coefficient_1e-10_m3_C": 2.79}, {"percent_of_the_conductivity": 2.1, "part_of_the_mean_Hall_coefficient_1e-10_m3_C": -1.82}]}, "magnetoresistance": {"about": "The rise of the resistivity in a field, in % and to no finer than 0.001, for equal paths. It depends only on the field times the path. A mean is over fields and currents along x, y and z. These values have no lab check.", "transverse_mean": {"r²SCAN": {"100 T nm": 4.8, "1000 T nm": 86.0}, "PBEsol": {"100 T nm": 5.2, "1000 T nm": 100.0}, "LAK": {"100 T nm": 4.5, "1000 T nm": 75.0}, "HSE06": {"100 T nm": 4.4, "1000 T nm": 70.0}, "r²SCAN with spin–orbit coupling": {"100 T nm": 5.4, "1000 T nm": 110.0}}, "longitudinal_mean": {"r²SCAN": {"100 T nm": 2.4, "1000 T nm": 27.0}, "PBEsol": {"100 T nm": 2.5, "1000 T nm": 28.0}, "LAK": {"100 T nm": 2.3, "1000 T nm": 26.0}, "HSE06": {"100 T nm": 2.1, "1000 T nm": 26.0}, "r²SCAN with spin–orbit coupling": {"100 T nm": 1.8, "1000 T nm": 22.0}}, "in_r²SCAN_at_100_T_nm": {"field along x": {"current along x": 2.6, "current along y": 5.2, "current along z": 4.9}, "field along y": {"current along x": 5.1, "current along y": 2.6, "current along z": 4.9}, "field along z": {"current along x": 4.4, "current along y": 4.4, "current along z": 1.9}}}, "Fermi_surface": {"r²SCAN": {"rho_lambda_1e-16_ohm_m2": {"along a": 28.2, "along c": 22.5, "mean": 26.0}, "mean_speed_1e5_m_s": 3.63, "ballistic_conductance_1e15_S_m2": {"(0001)": 0.306, "(10-10)": 0.27, "(11-20)": 0.27, "(10-11)": 0.303}}, "PBEsol": {"rho_lambda_1e-16_ohm_m2": {"along a": 27.1, "along c": 21.1, "mean": 24.7}, "mean_speed_1e5_m_s": 3.26, "ballistic_conductance_1e15_S_m2": {"(0001)": 0.327, "(10-10)": 0.282, "(11-20)": 0.283, "(10-11)": 0.32}}, "LAK": {"rho_lambda_1e-16_ohm_m2": {"along a": 29.1, "along c": 23.2, "mean": 26.8}, "mean_speed_1e5_m_s": 3.82, "ballistic_conductance_1e15_S_m2": {"(0001)": 0.297, "(10-10)": 0.262, "(11-20)": 0.262, "(10-11)": 0.294}}, "HSE06": {"rho_lambda_1e-16_ohm_m2": {"along a": 29.7, "along c": 24.1, "mean": 27.6}, "mean_speed_1e5_m_s": 4.4, "ballistic_conductance_1e15_S_m2": {"(0001)": 0.288, "(10-10)": 0.256, "(11-20)": 0.256, "(10-11)": 0.285}}, "r²SCAN with spin–orbit coupling": {"rho_lambda_1e-16_ohm_m2": {"along a": 29.8, "along c": 23.8, "mean": 27.5}, "mean_speed_1e5_m_s": 3.48, "ballistic_conductance_1e15_S_m2": {"(0001)": 0.29, "(10-10)": 0.255, "(11-20)": 0.255, "(10-11)": 0.287}}}, "at_0_K": {"Hall_coefficient_1e-10_m3_C": {"r²SCAN": {"equal_mean_free_paths": {"field along a": 8.84, "field along c": -0.81, "mean": 5.63}, "equal_relaxation_times": {"field along a": 6.31, "field along c": -8.2, "mean": 1.47}}}, "largest_change_of_a_component_with_finer_meshes_and_sheets_in_r²SCAN": {"equal_mean_free_paths": {"1e-10_m3_C": 0.016, "percent_of_the_largest_component": 0.2}, "equal_relaxation_times": {"1e-10_m3_C": 0.023, "percent_of_the_largest_component": 0.3}}}, "copper_calculated_likewise": {"Hall_coefficient_at_295_K_1e-10_m3_C": {"with_the_phonons'_scattering": {"r²SCAN": -0.399, "PBEsol": -0.389, "RPBE": -0.477}, "equal_mean_free_paths": {"r²SCAN": -0.357, "PBEsol": -0.358, "LAK": -0.35, "HSE06": -0.375}, "equal_relaxation_times": {"r²SCAN": -0.452, "PBEsol": -0.453, "LAK": -0.444, "HSE06": -0.472}}, "transverse_magnetoresistance_at_100_T_nm_percent": {"r²SCAN": 0.027, "PBEsol": 0.027, "LAK": 0.027, "HSE06": 0.028}}, "structure_in_r²SCAN": {"conventional_cell": {"lengths_A": [7.9579, 7.9579, 5.4382], "angles_deg": [90.0, 90.0, 120.0]}, "primitive_vectors_A": [[7.9579, 0.0, 0.0], [-3.979, 6.8917, 0.0], [0.0, 0.0, 5.4382]], "fractional_sites": [["Nb", 0.3333, 0.6667, 0.0], ["Nb", 0.6667, 0.3333, 0.5], ["Nb", 0.6667, 0.3333, 0.0], ["Nb", 0.3333, 0.6667, 0.5], ["Nb", 0.2794, 0.0, 0.25], ["Nb", 0.0, 0.2794, 0.25], ["Nb", 0.7206, 0.7206, 0.25], ["Nb", 0.7206, 0.0, 0.75], ["Nb", 0.0, 0.7206, 0.75], ["Nb", 0.2794, 0.2794, 0.75], ["Ga", 0.0, 0.0, 0.0], ["Ga", 0.0, 0.0, 0.5], ["Ga", 0.6153, 0.0, 0.25], ["Ga", 0.0, 0.6153, 0.25], ["Ga", 0.3847, 0.3847, 0.25], ["Ga", 0.3847, 0.0, 0.75], ["Ga", 0.0, 0.3847, 0.75], ["Ga", 0.6153, 0.6153, 0.75]]}, "notes_on_the_results": {"doubts": ["In HSE06 the program warned of a possible lower state, with a gap or unpaired spins, though true metals can get that warning too. None was searched for.", "The mean Hall coefficient's sign depends on the scattering: r²SCAN's for equal paths is the opposite of that for equal times, and so may be wrong.", "In r²SCAN its bands' parts of the mean Hall coefficient for equal paths nearly cancel, so unequal scattering could change even its sign."]}, "run_times": ["r²SCAN relaxation of the crystal, with a search for lower electronic states, in our DFT code (18 atoms): 198 s on 32 vCPUs (AMD EPYC 9755).", "r²SCAN Fermi sheets at 295 K, with their orbits in a magnetic field, in our DFT code, in which at least one calculation stopped for want of memory: 164 s on 16 vCPUs (Intel Xeon).", "r²SCAN Fermi sheets at 295 K, with their orbits in a magnetic field, in our DFT code (18 atoms): 75 s on 16 vCPUs (Intel Xeon).", "r²SCAN Fermi sheets at 0 K, with their orbits in a magnetic field, in our DFT code, 2 runs (18 atoms): 66 to 202 s each on 16 vCPUs (Intel Xeon).", "PBEsol Fermi sheets at 295 K, with their orbits in a magnetic field, in our DFT code, in which at least one calculation stopped for want of memory: 121 s on 16 vCPUs (Intel Xeon).", "PBEsol Fermi sheets at 295 K, with their orbits in a magnetic field, in our DFT code (18 atoms): 81 s on 16 vCPUs (Intel Xeon).", "LAK Fermi sheets at 295 K, with their orbits in a magnetic field, in our DFT code, in which at least one calculation stopped for want of memory: 68 s on 16 vCPUs (AMD EPYC).", "LAK Fermi sheets at 295 K, with their orbits in a magnetic field, in our DFT code (18 atoms): 79 s on 16 vCPUs (Intel Xeon).", "HSE06 Fermi sheets at 295 K, with their orbits in a magnetic field, in our DFT code, in which at least one calculation stopped for want of memory: 171 s on 16 vCPUs (Intel Xeon).", "HSE06 Fermi sheets at 295 K, with their orbits in a magnetic field, in our DFT code (18 atoms): 64 s on 16 vCPUs (AMD EPYC).", "r²SCAN with spin–orbit coupling Fermi sheets at 295 K, with their orbits in a magnetic field, in our DFT code, in which at least one calculation stopped for want of memory: 310 s on 16 vCPUs (Intel Xeon).", "r²SCAN with spin–orbit coupling Fermi sheets at 295 K, with their orbits in a magnetic field, in our DFT code (18 atoms): 189 s on 16 vCPUs (AMD EPYC).", "r²SCAN Fermi sheets at 295 K, for the sum over their triangles, in our DFT code (18 atoms): 542 s on 16 vCPUs (Intel Xeon).", "PBEsol Fermi sheets at 295 K, for the sum over their triangles, in our DFT code (18 atoms): 756 s on 16 vCPUs (AMD EPYC).", "LAK Fermi sheets at 295 K, for the sum over their triangles, in our DFT code (18 atoms): 298 s on 16 vCPUs (AMD EPYC).", "HSE06 Fermi sheets at 295 K, for the sum over their triangles, in our DFT code (18 atoms): 927 s on 16 vCPUs (Intel Xeon).", "r²SCAN with spin–orbit coupling Fermi sheets at 295 K, for the sum over their triangles, in our DFT code, in which at least one calculation stopped for want of memory: 193 s on 16 vCPUs (Intel Xeon).", "r²SCAN with spin–orbit coupling Fermi sheets at 295 K, for the sum over their triangles, in our DFT code (18 atoms): 1,192 s on 32 vCPUs (Intel Xeon)."]}